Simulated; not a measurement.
{"formula": "Ca4(CN2)N2", "space_group": "Pnma", "property": "surface energy and band edges", "of": {"face": "(1 0 1)", "termination": "Ca, with N at 0.30 Å, N (out of CN) at 0.63 Å, Ca at 0.99 Å, C (out of CN) at 1.52 Å and N at 2.62 Å beneath it as cut"}, "method": {"name": "r²SCAN on a slab, with HSE06 for the band edges that are marked so", "program": "dft", "known_error": "In our tests on ten faces, ionisation energies were on average 0.4 eV off in HSE06 and 0.8 in r²SCAN, and up to 1.1 and 1.7 too low (MgO), and seven faces' affinities 0.3 and 0.4 eV off on average, and up to 0.9 and 1.2; the surface energy is untested."}, "notes": ["The band edges are the crystal's own, and leave out the face's states in the gap.", "The cut isn't flat, but goes round some atoms.", "The cut breaks 15.7 Ca–N (2.33 to 2.64 Å) and 3.1 Ca–C (2.81 Å) bonds per nm², besides 3.1 Ca–N (3.27 Å) contacts, for the two new faces together.", "The slab is bare and stoichiometric. A learned potential (PET-OMat) chose its cut and starting positions, from which r²SCAN relaxed it, with its middle held. A reconstruction may have been missed.", "The remaining notes are on the crystal's structure and ground state.", "The gap in r²SCAN is typically 20 to 30% too narrow, by our tests."], "caution": "Some of these results are doubtful; see the notes after them.", "values": {"surface_energy_J_per_m2": 0.82, "ionisation_energy_eV": 2.78, "electron_affinity_eV": 0.64, "ionisation_energy_hse06_eV": 3.16, "electron_affinity_hse06_eV": 0.37, "gap_at_face_eV": 1.1, "filled_surface_states_above_valence_top_eV": 0.24, "empty_surface_states_below_conduction_bottom_eV": 0.8, "tensile_surface_stress_averaged_over_directions_N_per_m": 0.4, "outer_atoms_move_out_from_slab_middle_A": {"Ca": 0.01}}, "structure": {"cell": {"a": 11.414, "b": 3.555, "c": 13.841}, "sites": [["Ca", "4c", 0.1133, 0.25, 0.1718], ["Ca", "4c", 0.1403, 0.25, 0.7605], ["Ca", "4c", 0.3764, 0.25, 0.8845], ["Ca", "4c", 0.3797, 0.25, 0.46], ["C", "4c", 0.3603, 0.25, 0.0873], ["N", "4c", 0.2332, 0.25, 0.3154], ["N", "4c", 0.2672, 0.25, 0.0423], ["N", "4c", 0.4543, 0.25, 0.1318], ["N", "4c", 0.5003, 0.25, 0.6167]], "relaxed_in": "r²SCAN", "starting_structure": "a calculated one from the Materials Project", "slab": {"atoms": 108, "thickness_A": 26.4, "surface_cell": {"a": 3.56, "b": 17.94, "gamma": 90.0}}}, "ground_state": {"method": "r²SCAN", "program": "dft", "energy_above_hull_meV_per_atom": 0, "magnetic_order": "none"}, "notes_on_the_results": {"notes": ["The lowest of the face's empty states lies only 1.44 eV under the vacuum level, and so may reach well outside the face."]}, "run_times": {"this_property": ["The learned potential PET-OMat, first guess at the structure, which DFT may not use (36 atoms): 13 s on 4 vCPUs (AMD EPYC).", "The learned potential PET-OMat, screening and relaxations of candidate slabs, 4 runs: from 1.8 min (at most 128 atoms, 1 face) to 21 min (at most 200 atoms, 6 faces) on 16 vCPUs, summing to 42 min.", "r²SCAN relaxation in a fixed cell (36 atoms, 10 k-points, cell with vacuum, 7 steps): 80 s on 4 vCPUs (Intel Xeon 6975P-C).", "r²SCAN relaxation in a fixed cell, 6 runs (cell with vacuum): from 44 s (72 atoms, 5 k-points, 9 steps) to 6.2 min (108 atoms, 22 k-points, 7 steps) on 16 vCPUs (AMD EPYC), summing to 14 min.", "r²SCAN single point, 3 runs (36 atoms): from 38 s (10 k-points, cell with vacuum) to 91 s (24 k-points, cell with vacuum) on 4 vCPUs, summing to 3.1 min.", "r²SCAN single point, 9 runs: from 12 s (36 atoms, 72 k-points) to 8.7 min (108 atoms, 48 k-points, cell with vacuum) on 16 vCPUs (AMD EPYC), summing to 18 min.", "r²SCAN single point with band energies, 3 runs (cell with vacuum): from 2.0 min (72 atoms, 24 k-points, bands at 23 k-points) to 13 min (108 atoms, 48 k-points, bands at 17 k-points) on 16 vCPUs (AMD EPYC), summing to 18 min.", "r²SCAN single point with band energies, 2 runs (36 atoms, bands at 1 k-point): 19 s (12 k-points) and 25 s (24 k-points) on 4 vCPUs (AMD EPYC).", "HSE06 single point with band energies (36 atoms, 24 k-points, bands at 1 k-point): 42 s on 32 vCPUs (AMD EPYC).", "HSE06 single point, 3 runs (cell with vacuum): from 79 s (36 atoms, 10 k-points) to 6.3 min (72 atoms, 6 k-points) on 16 vCPUs (AMD EPYC), summing to 10 min.", "Together these used 28 vCPU-hours.", "These runs were for 3 cuts of its faces together."]}}